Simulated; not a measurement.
{"film": "amorphous Ga–Zn oxide (Ga:Zn = 5:1)", "defect": "an oxygen vacancy", "series": "Oxygen vacancies in amorphous Ga–Zn oxide (Ga:Zn = 5:1), from site to site", "method": "Plane-wave PAW DFT in our DFT code, at the one k-point (¼, ¼, ¼) and at the film's own fixed lattice. r²SCAN found the structures, with the middle of a smooth cutoff at 330 eV in the searches and then at 540 eV. HSE06, DD-PBE0 and HISS are single points at those structures, at 510 eV. DD-PBE0 has 1/ε∞ = 0.309 of exact exchange, by the film's calculated ε∞, and HISS is a double range-separated hybrid. An even number of electrons was relaxed without spin, and then tested for a lower magnetic state in r²SCAN, but in the hybrids only at saddles with a narrow gap. \"HSE06, relaxed\" is no single point, but has each structure converged again in HSE06. At each charge DFT relaxed starting structures about the site, and for a full shell that stayed there a learned potential proposed more. The lowest form at the site was taken, which needn't be the lowest in the cell. Where hops were searched, it then settled, step by step, into any lower minimum that it reaches with its electrons kept, either over less than 0.2 eV or, if that minimum is no hop away, by a way no higher than its lowest hop. Values are for the settled form unless they say otherwise. A vacancy lies at that O site of the perfect film which is left over when all O are matched to those by the least movement, so it can move while trapped electrons stay on some of the same metals. An ionised one often settles at another site, and its main level then includes that move. Annealing, which wasn't done, would let an ionised one find lower sites and the glass close up further about it, and so raise its levels. A formation energy has the Fermi level at the conduction edge, counts O from ½O₂ and H from ½H₂ at rest, and has Kumagai and Oba's correction for a charge's images. A level (q/q′) is the Fermi level at which those charges tie. Levels are counted from the same method's conduction edge in the perfect cell, with its atoms at rest, so a negative one is in the gap and a positive one in the band. That edge is at Γ, from a 2×2×2 mesh. Electrons that spread over more than a quarter of the atoms are the band's, and give no value. Atoms' shares and charges, lengths and harmonic wavenumbers are r²SCAN's. A free energy adds the ideal gas and three modes for each atom that comes or goes, and no other change in the film's vibrations or edges. To see whether the glass itself had relaxed, each full shell's form was undone, with any missing O put back in the best of up to 25 holes. A form one hop away wasn't, and may include such a gain. It's the end of one of the lowest few hops, and others may end lower. In, Ga and Zn count as bonded to O within 2.65, 2.35 and 2.5 Å, and to H within 2.45, 2.2 and 2.25. A bond to O is broken or made if it passes that by 0.15 Å on both sides. Coordinates are in Å from the O, the vacant site, the H or the middle of two H.", "film's_making": "The film is modelled by 8 cubic, periodic and stoichiometric cells of 174 atoms, with no surface and no hydrogen of their own. A learned potential cooled each from a melt, at 10 K/ps from 1,900 to 700 K, at no pressure. r²SCAN relaxed the cells to zero pressure, though a cube keeps a shear stress of about 1 GPa, and aged them: it put a vacancy (neutral, and +2) or a proton at each O, or a hydride beside each metal atom, relaxed, undid that and relaxed again, and kept any form that was over 0.04 eV lower with no O–O or metal–metal bond. A wider search can still find lower ones. A sputtered or ALD film isn't made so, and its structure may differ.", "known_errors": "At 34 sites r²SCAN's search was repeated with twice the effort and another seed. Of their 60 forms, 49 kept their energy within 0.05 eV. Seven came out lower, by up to 0.4 eV (about 30% of r²SCAN's gap), and four higher, by up to 0.75. Forms in five compositions were relaxed again in cells eight times as large, in r²SCAN at the lower cutoff and with no new search. Some bare vacancies then gave their electrons to the band, and fell by 0.4 to 1.5 eV (30% of r²SCAN's gap or more), so the small cell can hold forms that a film wouldn't. They were all three neutral ones whose filled level lay within 0.3 eV of the conduction edge, three of 13 from there to 0.7, and seven of nine at +1 within 0.6, but none of 13 deeper forms. With electrons kept at the defect, 39 levels moved by 0.05 eV (root mean square; 4% of that gap), and 81 formation energies by 0.06, but 20 others, in which more than five atoms move over 0.5 Å, by 0.18 (15%). At the same structures, 16 r²SCAN levels differed in VASP by 0.04 eV, and 40 formation energies by 0.07 (root mean squares; 3 and 5% of the gap). From each method's conduction edge, 29 levels lay on average 0.57 eV higher in r²SCAN than in the RPA with G₀W₀'s edge, and 0.40 higher in HSE06 (19 and 14% of G₀W₀'s gap). DD-PBE0's and HISS's differed from the RPA's by 2 and 5% of it (root mean squares), though their gaps are 17% wider. Where the ionised vacancy barely stays at its site, how far it settles depends on the search. ", "lab_check": "We found no measured thermodynamic level or formation energy of this defect in an amorphous film, so those and their trends with composition are unchecked. In crystalline ZnO, each method makes the vacancy deep, with no stable +1 charge, as is observed. Its filled level's depth there was 32% (1.0 eV) less than its absorption peak's energy in HSE06, which misses our bar of 0.8 eV, and 9 to 11% less in DD-PBE0 and HISS. With no bar set, 53 neutral vacancies' filled levels in amorphous InGaZnO₄ were compared with the mean optical depths of states in two sorts of transistor, which were put down to vacancies only by comparison with DFT. On average HSE06's were 17 and 31% too shallow, DD-PBE0's 36 and 13% too deep, and HISS's within 15%. HSE06's gap of amorphous InGaZnO₄ is 21% under measured ones, and DD-PBE0's and HISS's are 8 to 9% over.", "cell": {"atoms": "Ga60 Zn12 O102", "side_Å": 12.78, "film's_density_g/cm³": 5.2}, "site": "cell 6, site 141 (Ga2Zn), an O that was chosen at random, apart from its cell's others", "that_O_in_the_perfect_film": {"its_metals_(and_how_many_O_each_has)": "Ga at 1.81 Å (4 O), Ga at 1.84 Å (4 O), Zn at 2.08 Å (5 O)", "Bader_charge_e": -1.32, "electron's_potential_energy_over_the_mean_at_O_eV": 0.04, "atoms_within_3.5_Å_xyz": "O 0.00 0.00 0.00; Ga -1.37 1.14 -0.35; Ga -0.47 -1.40 1.09; Zn 2.00 0.55 -0.17; O 2.27 -1.37 -0.63; O 0.19 -0.91 2.70; Ga 0.90 -2.27 -1.49; O 1.45 2.18 -1.18; O -0.03 -2.88 0.03; O -2.87 0.31 0.35; O -1.48 1.37 -2.16; O -0.52 -1.60 -2.51; Ga -0.41 0.14 -3.10; O -1.69 2.57 0.72; O -2.22 -1.91 1.39; O 1.39 0.34 -3.09; O 2.75 1.09 1.70"}, "cell's_gap_eV": {"r²SCAN": 2.15, "HSE06": 3.37, "DD-PBE0": 4.68, "HISS": 4.33, "HSE06, relaxed": 3.42}, "calculated_static_permittivity_in_the_correction": 11.0, "charges": [{"charge": "+2", "starting_structures": "29, of which 2 went to another place or bonding", "has_settled_at_another_O_site": {"its_metals_(and_how_many_O_each_has)": "Ga at 1.85 Å (4 O), Ga at 1.87 Å (5 O), Ga at 1.88 Å (5 O)", "Bader_charge_e": -1.32, "electron's_potential_energy_over_the_mean_at_O_eV": 0.2}, "from_the_chosen_site_Å": 2.91, "film's_change": {"furthest_move": "O by 1.63 Å", "move_over_0.5_Å": "2 O and 1 Ga", "bonds_broken": "2 Ga–O", "bonds_made": "2 Ga–O"}, "atoms_within_3.5_Å_xyz": "O 1.43 -0.69 -0.40; Ga -0.29 -1.81 -0.57; Ga -0.27 1.42 1.60; Ga 1.94 0.98 -0.78; O 0.96 2.10 0.29; O -1.68 0.20 1.83; O 0.46 -2.24 1.20; O -0.52 -1.21 -2.37; O -1.48 1.96 -1.38; O -2.06 -2.09 0.06; Ga 2.21 -1.85 0.81; O 1.50 1.12 -2.57; O 0.92 0.86 2.96", "formation_energy_eV": {"r²SCAN": 4.36, "HSE06": 4.72, "DD-PBE0": 5.89, "HISS": 5.82, "HSE06, relaxed": 4.77}, "of_which_the_images'_correction_in_r²SCAN_eV": 0.45, "a_lower_form_one_hop_away": {"hop": "the vacancy moves", "barrier_in_r²SCAN_eV": 0.35, "formation_energy_eV": {"r²SCAN": 4.13, "HSE06": 4.46, "DD-PBE0": 5.62, "HISS": 5.51, "HSE06, relaxed": 4.5}}, "formation_energy_at_the_chosen_site,_before_it_settles_eV": {"r²SCAN": 4.64, "HSE06": 4.92, "DD-PBE0": 6.0, "HISS": 5.78, "HSE06, relaxed": 4.96}}, {"charge": "+1", "starting_structures": "5, of which 1 gave electrons to the conduction band", "trapped_electrons": {"of_the_highest_filled_level": "Ga with 4 O has 20% (and gains 0.34 e), Ga with 4 O has 17% (and gains 0.24 e)", "closest_of_those_metals": "Ga–Ga at 2.78 Å, against 3.05 in the perfect film"}, "film's_change": {"furthest_move": "O by 0.93 Å", "move_over_0.5_Å": "2 O", "bonds_broken": "1 Ga–O", "bonds_made": "2 Ga–O"}, "trapped_electrons'_Kohn–Sham_level_eV": {"r²SCAN": -0.93, "HSE06": -1.55, "DD-PBE0": -2.68, "HISS": -2.12, "HSE06, relaxed": -1.61}, "formation_energy_eV": {"r²SCAN": 4.94, "HSE06": 5.11, "DD-PBE0": 5.79, "HISS": 6.03, "HSE06, relaxed": 5.13}, "of_which_the_images'_correction_in_r²SCAN_eV": 0.13}, {"charge": "0", "starting_structures": "35, of which 6 gave electrons to the conduction band", "trapped_electrons": {"of_the_highest_filled_level": "Ga with 3 O has 17% (and gains 0.63 e), Ga with 3 O has 16% (and gains 0.60 e)", "closest_of_those_metals": "Ga–Ga at 2.45 Å, against 3.05 in the perfect film"}, "film's_change": {"furthest_move": "Ga by 0.34 Å"}, "atoms_within_3.5_Å_xyz": "Ga -0.58 -1.15 0.88; Ga -1.32 0.88 -0.27; Zn 2.17 0.62 -0.18; O 2.11 -1.28 -0.55; O 0.16 -0.82 2.54; O -0.08 -2.78 0.01; O 1.43 2.12 -1.15; O -1.47 1.30 -2.09; Ga 0.87 -2.29 -1.53; O -1.65 2.42 0.69; O -0.54 -1.60 -2.53; O -3.06 0.33 0.28; Ga -0.44 0.13 -3.13; O -2.26 -1.90 1.34; O 1.37 0.32 -3.11; O 2.76 1.09 1.69", "trapped_electrons'_Kohn–Sham_level_eV": {"r²SCAN": -1.82, "HSE06": -2.66, "DD-PBE0": -3.85, "HISS": -3.4, "HSE06, relaxed": -2.66}, "formation_energy_eV": {"r²SCAN": 3.7, "HSE06": 3.55, "DD-PBE0": 3.68, "HISS": 3.99, "HSE06, relaxed": 3.55}}], "level_(+2/0)_from_the_conduction_edge_eV": {"r²SCAN": -0.33, "HSE06": -0.59, "DD-PBE0": -1.1, "HISS": -0.92, "HSE06, relaxed": -0.61}, "that_level_with_the_lower_forms_one_hop_away_eV": {"r²SCAN": -0.21, "HSE06": -0.45, "DD-PBE0": -0.97, "HISS": -0.76, "HSE06, relaxed": -0.48}, "stable_charge_at_the_conduction_edge,_before_any_hop": {"r²SCAN": "0", "HSE06": "0", "DD-PBE0": "0", "HISS": "0", "HSE06, relaxed": "0"}, "those_methods_agree_on_it": true, "levels_with_every_charge_at_the_chosen_site_eV": {"(+2/0)": {"r²SCAN": -0.47, "HSE06": -0.68, "DD-PBE0": -1.16, "HISS": -0.9, "HSE06, relaxed": -0.71}, "(+2/+1)": {"r²SCAN": 0.31, "HSE06": 0.19, "DD-PBE0": -0.2, "HISS": 0.25, "HSE06, relaxed": 0.16}, "(+1/0)": {"r²SCAN": -1.24, "HSE06": -1.56, "DD-PBE0": -2.11, "HISS": -2.04, "HSE06, relaxed": -1.58}}, "correlation_energy_U_there,_the_second_electron's_level_less_the_first's_eV": {"r²SCAN": -1.55, "HSE06": -1.75, "DD-PBE0": -1.9, "HISS": -2.29, "HSE06, relaxed": -1.74}, "note_on_the_runs": "A run of rough relaxations has up to four, with the time of all and the steps of the longest.", "run_times": ["rough r²SCAN relaxations of a search, in our DFT code, 27 runs (173 to 174 atoms): 82 to 2,747 s each on 4 vCPUs (AMD EPYC, Intel Xeon).", "relaxations with a learned potential, and not DFT, 2 runs (173 atoms): 5 to 6 s each on one shared H100.", "rough r²SCAN relaxations of a search, in our DFT code (174 atoms): 175 s on 8 vCPUs (AMD EPYC 9755).", "rough r²SCAN relaxations of a search, in our DFT code, 12 runs (173 to 174 atoms): 9 to 30 s each on one H100.", "r²SCAN relaxation and single point, in our DFT code, 4 runs (173 atoms): 14 to 18 s each on one H100.", "single points in HSE06, DD-PBE0, HISS, with the search for lower states, in our DFT code, 5 runs (173 to 174 atoms): 37 to 154 s each on one H100.", "HSE06 relaxation and single point, in our DFT code, 5 runs (173 to 174 atoms): 20 to 55 s each on one H100.", "the molecule O₂ in each method, in our DFT code (2 atoms): 44 s on one H200.", "r²SCAN force constants by finite differences, in our DFT code (174 atoms): 159 s on 8 vCPUs (AMD EPYC).", "r²SCAN relaxation and single point, in our DFT code (174 atoms): 545 s on 8 vCPUs (Intel Xeon).", "single points in r²SCAN, HSE06, DD-PBE0, HISS, with the search for lower states, in our DFT code (174 atoms): 133 s on one H100.", "single points in HSE06, with the search for lower states, in our DFT code (174 atoms): 40 s on one H100."]}